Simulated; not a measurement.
{"formula": "C20H24N2", "space_group": "P-1", "property": "band gap under pressure", "method": {"name": "r²SCAN+rVV10, from cells of slightly less and more volume with the shape and atoms relaxed, at 0 K", "program": "dft", "known_error": "In our tests of r²SCAN on nine mostly stiff crystals without moments, the gap's dE/d ln V was on average 1.0 eV from the measured one and its dE/dP 7 meV per GPa, though a soft crystal's error per GPa can be many times that."}, "notes": ["Its molecules, chains or layers are only weakly bound to one another, so the modulus, and any slope per GPa, is rough.", "The remaining notes are on the crystal's structure and ground state.", "In a crystal of molecules, the gap in r²SCAN+rVV10 was typically 35 to 45% narrower than by G₀W₀ in our tests."], "caution": "Some of these results are doubtful; see the notes after them.", "structure": {"cell": {"a": 7.45, "b": 7.572, "c": 7.988, "alpha": 71.12, "beta": 84.82, "gamma": 70.49}, "sites": [["C", "2i", 0.0724, 0.2505, 0.4953], ["C", "2i", 0.0763, 0.4215, 0.0621], ["C", "2i", 0.1815, 0.095, 0.2521], ["C", "2i", 0.1903, 0.0831, 0.4306], ["C", "2i", 0.2469, 0.4713, 0.0911], ["C", "2i", 0.2868, 0.9576, 0.9982], ["C", "2i", 0.2957, 0.9408, 0.1894], ["C", "2i", 0.3143, 0.9131, 0.5449], ["C", "2i", 0.4206, 0.7759, 0.3077], ["C", "2i", 0.4296, 0.7604, 0.4849], ["H", "2i", 0.0755, 0.6956, 0.5512], ["H", "2i", 0.0742, 0.2044, 0.6396], ["H", "2i", 0.1275, 0.3749, 0.4486], ["H", "2i", 0.1514, -0.0493, 0.9624], ["H", "2i", 0.2049, 0.5873, 0.1541], ["H", "2i", 0.3072, 0.5321, 0.9644], ["H", "2i", 0.3025, 0.096, 0.9108], ["H", "2i", 0.3213, 0.9036, 0.6826], ["H", "2i", 0.353, 0.3414, 0.1742], ["H", "2i", 0.4008, 0.8372, 0.9692], ["H", "2i", 0.5133, 0.6591, 0.2586], ["H", "2i", 0.4718, 0.3692, 0.4256], ["N", "2i", 0.0492, 0.2553, 0.1333]], "relaxed_in": "r²SCAN+rVV10", "starting_structure": "a measured one from the Crystallography Open Database"}, "values": {"gap_slope_with_pressure_meV_per_GPa": -100, "gap_slope_with_log_volume_eV": 0.96, "least_direct_gap_slope_with_log_volume_eV": 0.83, "hydrostatic_bulk_modulus_GPa": 9.6}, "ground_state": {"method": "r²SCAN+rVV10", "program": "dft", "energy_above_hull_meV_per_atom": 134, "band_gap_eV": 2.61, "magnetic_order": "none"}, "notes_on_the_results": {"notes": ["With 2% less and more volume (steps of 0.02 in ln V), and the shape and atoms relaxed, the pressure changes by +0.21 and −0.17 GPa, which is a bulk modulus of 9.6 GPa. Each 1% of volume changes a by 0.48%, b by 0.20% and c by 0.28%, and the angles too.", "The r²SCAN+rVV10 gap changes by −20 meV when squeezed and by +19 meV when stretched, so dE/d ln V is 0.96 eV and dE/dP is −100.1 meV per GPa.", "The least direct gap changes by −17 meV when squeezed and by +16 meV when stretched, so its dE/d ln V is 0.83 eV and its dE/dP is −86.5 meV per GPa.", "A slope of under 1 eV in the volume is within the method's error, so even its sign is unsure.", "The remaining notes are on the crystal's structure and ground state.", "Its volume ends 7% smaller than in the measured structure from which it began. The calculation leaves out thermal and zero-point expansion."]}, "run_times": {"this_property": ["r²SCAN+rVV10 relaxation in a fixed cell, 11 runs (46 atoms, 112 k-points): from 21 s (1 step) to 87 s (9 steps) on 16 vCPUs, summing to 11 min.", "r²SCAN+rVV10 single point with band energies, 3 runs (46 atoms, 3×3×3 k-mesh, bands at 52 k-points): 9 to 16 s each on 16 vCPUs (Intel Xeon), summing to 34 s.", "Together these used 3.0 vCPU-hours."]}}